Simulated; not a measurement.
{"formula": "Ni2Zn", "space_group": "C2/m", "property": "electric field gradients and quadrupole couplings", "method": {"name": "r²SCAN", "program": "our DFT code", "known_error": "In our tests on 74 crystals, none a known magnet or with a U, 83 quadrupole couplings lay typically 10% from the measured ones, but small ones can be far off, and in four salts with nearly degenerate d orbitals Fe's Mössbauer splittings were mostly 1.6 to 3 times too large."}, "notes": ["The gradients are for atoms at rest. Vzz is the tensor's principal value of largest size. A coupling is the size of eQVzz/h, for the isotope's tabulated quadrupole moment Q (Stone, IAEA, INDC(NDS)-0833, 2021). A site's number counts its element's sites in the structure's order.", "The gradients are those of the magnetic state, whose order, uneven filling of the orbitals or slight distortion can give a site a gradient or an asymmetry that the structure's symmetry forbids. Where it makes a site's atoms differ, the largest is given. An NQR line leaves out the hyperfine field of that order, which would split it."], "caution": "Some of these results are doubtful; see the notes after them.", "values": {"sites": {"Ni1": {"Vzz_1e21_V_per_m2": -1.26, "asymmetry": 0.3, "isotope": "61Ni", "quadrupole_coupling_size_MHz": 4.92, "highest_NQR_line_MHz": 2.5}, "Ni2": {"Vzz_1e21_V_per_m2": -1.54, "asymmetry": 0.12, "isotope": "61Ni", "quadrupole_coupling_size_MHz": 6.02, "highest_NQR_line_MHz": 3.02}, "Zn": {"Vzz_1e21_V_per_m2": -1.69, "asymmetry": 0.99, "isotope": "67Zn", "quadrupole_coupling_size_MHz": 4.98, "highest_NQR_line_MHz": 1.32}}}, "structure": {"cell": {"a": 12.796, "b": 2.564, "c": 4.268, "beta": 106.55}, "sites": [["Ni", "4i", 0.0844, 0, 0.2615], ["Ni", "4i", 0.2504, 0, 0.7433], ["Zn", "4i", 0.4145, 0, 0.2348]], "relaxed_in": "r²SCAN", "starting_structure": "a calculated one from the Alexandria database"}, "ground_state": {"method": "r²SCAN", "program": "our DFT code", "energy_above_hull_meV_per_atom": 38, "magnetic_order": "ferromagnetic"}, "notes_on_the_results": {"notes": ["The gradient at Ni1 and Ni2 is less sure than the known error says. In our repeats of gradients over 0.3 × 10²¹ V/m² that passed our other checks, our DFT code's and VASP's sizes differed by over a quarter at 17 of 48 sites of Ni and 12 of 44 of Ir, against 4% of all others.", "At Ni1 and Ni2, a coarser mesh of k-points may change the gradient by up to a quarter, or by 0.04 × 10²¹ V/m² where it is small.", "Where the asymmetry is near 1, Vzz's sign and axis say little.", "The remaining notes are on the crystal's structure and ground state.", "Another structure of this formula, one built by analogy with a form of Pd₂Zn, in space group Pnma, lies 9 meV per atom below the crystal.", "DFT often gives a metal weak moments that the real one lacks, so this one's may not be real."]}, "run_times": {"this_property": ["Our DFT code, r²SCAN single point with electric field gradients, 2 runs (6 atoms, spin-polarised): 79 s (3,240 k-points) and 3.5 min (6,400 k-points) on 16 vCPUs (Intel Xeon)."]}}